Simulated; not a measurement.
{"formula": "Ag2AlAsS4", "space_group": "P1", "property": "electronic permittivity and Born charges", "method": {"name": "HSE06 perturbation theory, with the ions held, on the structure from r²SCAN", "program": "dft", "known_error": "In our tests of HSE06 on 19 crystals without moments, the electronic permittivity was typically 2% from the measured one, and at worst 35% too low."}, "notes": ["The indices and the reflectance, at normal incidence, hold well below the gap and above the vibrations, and the polarisability is by Clausius and Mossotti's relation. A single permittivity is a mean over directions, and the single index and the reflectance follow from the mean electronic permittivity. The principal indices are listed lowest first, and the birefringence is their spread.", "Tensors have x along a and y in the plane of a and b, and a Born tensor is that of the atom at its site's listed position, with a row for each direction of the field. An element's sites are numbered in the structure's order.", "The structure's stability wasn't tested in HSE06.", "The remaining notes are on the crystal's structure and ground state.", "r²SCAN puts Cu's and Ag's filled d levels too high, so such a compound's gap is typically 0.6 to 1.1 eV too narrow, and can close."], "structure": {"cell": {"a": 5.193, "b": 6.283, "c": 6.364, "alpha": 71.73, "beta": 67.52, "gamma": 88.49}, "sites": [["Ag", "1a", 0, 0, 0], ["Ag", "1a", 0.1957, 0.6367, 0.5636], ["Al", "1a", 0.4594, 0.4961, 0.0044], ["As", "1a", 0.6971, 0.2619, 0.4622], ["S", "1a", 0.1368, 0.186, 0.2536], ["S", "1a", 0.3862, 0.8097, 0.7777], ["S", "1a", 0.6532, 0.6141, 0.2235], ["S", "1a", 0.8047, 0.3361, 0.7593]], "relaxed_in": "r²SCAN", "starting_structure": "a calculated one from the Alexandria database"}, "values": {"electronic_permittivity": 6.07, "refractive_index": 2.46, "principal_refractive_indices": [2.39, 2.476, 2.524], "birefringence": 0.134, "reflectance_below_the_gap": 0.179, "electronic_polarisability_Å3_per_formula_unit": 27.2, "electronic_permittivity_tensor": [[5.73, 0, 0.11], [0, 6.14, -0.05], [0.11, -0.05, 6.34]], "born_charges_e": [{"site": "Ag1", "mean": 1.09, "tensor": [[0.97, -0.01, 0.09], [-0.02, 1.36, -0.03], [0.05, -0.06, 0.95]]}, {"site": "Ag2", "mean": 0.88, "tensor": [[0.9, 0.14, -0.1], [0.14, 0.91, 0.24], [-0.05, 0.19, 0.83]]}, {"site": "Al", "mean": 2.68, "tensor": [[2.67, 0.42, 0.06], [-0.64, 2.26, -0.14], [0.09, 0.27, 3.1]]}, {"site": "As", "mean": 2.66, "tensor": [[2.07, -0.68, 0.31], [-0.44, 2.75, -0.44], [-0.01, -0.4, 3.15]]}, {"site": "S1", "mean": -1.71, "tensor": [[-2.1, -0.23, 0.73], [0.27, -1.27, -0.02], [0.93, 0, -1.75]]}, {"site": "S2", "mean": -2.05, "tensor": [[-1.65, 0.15, -0.21], [0.2, -2.46, 0.75], [-0.19, 0.43, -2.03]]}, {"site": "S3", "mean": -1.87, "tensor": [[-1.54, 0.17, -0.66], [0.32, -2.08, 0.55], [-0.57, 0.58, -1.98]]}, {"site": "S4", "mean": -1.68, "tensor": [[-1.32, 0.04, -0.24], [0.17, -1.47, -0.89], [-0.24, -1.01, -2.26]]}]}, "ground_state": {"method": "r²SCAN", "program": "dft", "energy_above_hull_meV_per_atom": 104, "magnetic_order": "none"}, "run_times": {"this_property": ["HSE06 single point (8 atoms, 36 k-points): 21 s on 16 vCPUs (Intel Xeon).", "HSE06 DFPT permittivity and Born charges with their ground state (8 atoms, 36 k-points, further k-points of its own for the field's response): 77 s on 16 vCPUs (AMD EPYC).", "Together these used 26 vCPU-minutes."]}}